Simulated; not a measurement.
{"formula": "Tl2BiSbTe4", "space_group": "P2/m", "property": "effective masses", "method": {"name": "r²SCAN+rVV10 without spin–orbit coupling or phonons, as the bare bands' conductivity masses, averaged over each edge's carriers at 300 K", "program": "The DFT code and BoltzTraP2 26.3.1", "known_error": "In our tests on two lead chalcogenides, of whose gaps spin–orbit coupling takes much, masses without it were about four times the measured ones or more."}, "notes": ["A carrier's mass is the harmonic mean over directions.", "The distance to the next band is the least at one k-point, among the states within 0.1 eV of the edge.", "A density-of-states mass gives the effective density of states at 300 K, and can lie under the conductivity mass where a band isn't parabolic.", "The remaining notes are on the crystal's structure and ground state.", "Without spin–orbit coupling, the gap in r²SCAN+rVV10 of a compound of Pb, Bi or Po can be far wider than the real one, as it is in PbTe and Bi₂Te₃.", "With spin–orbit coupling a gap in r²SCAN+rVV10 is usually too narrow, so it needn't be nearer the real one than the gap without."], "caution": "Some of these results are doubtful; see the notes after them.", "values": {"electron_mass_mₑ": 0.14, "electron_masses_by_direction_mₑ": {"along b": 0.12, "at 8° from a": 0.14, "at 8° from the normal to the ab plane": 0.19}, "electron_density_of_states_mass_mₑ": 0.13, "effective_density_of_conduction_states_at_300_K_per_cm3": 1.2e+18, "conduction_bottom_at": "Γ", "distance_to_the_next_conduction_band_eV": 0.17, "hole_mass_mₑ": 0.13, "hole_masses_by_direction_mₑ": {"at 6° from a": 0.11, "along b": 0.12, "at 6° from the normal to the ab plane": 0.19}, "hole_density_of_states_mass_mₑ": 0.12, "effective_density_of_valence_states_at_300_K_per_cm3": 1e+18, "valence_top_at": "Γ", "distance_to_the_next_valence_band_eV": 0.34}, "structure": {"cell": {"a": 7.76, "b": 4.48, "c": 8.24, "beta": 108.25}, "sites": [["Tl", "1a", 0, 0, 0], ["Tl", "1e", 0.5, 0.5, 0], ["Bi", "1f", 0, 0.5, 0.5], ["Sb", "1g", 0.5, 0, 0.5], ["Te", "2m", 0.2461, 0, 0.7246], ["Te", "2n", 0.2642, 0.5, 0.2782]], "relaxed_in": "r²SCAN+rVV10", "starting_structure": "a calculated one from the Materials Project"}, "ground_state": {"method": "r²SCAN+rVV10", "program": "dft", "energy_above_hull_meV_per_atom": 2, "magnetic_order": "none"}, "notes_on_the_results": {"notes": ["Spin–orbit coupling, which is left out, takes much of HSE06's gap, so the real masses may be far from these, and even several times lighter.", "Spin–orbit coupling may invert these bands, which would make these masses false."]}, "run_times": {"this_property": ["r²SCAN+rVV10 single point with band energies, 6 runs (8 atoms, 96 k-points): from 5 s (bands at 63 k-points) to 35 s (bands at 320 k-points) on 16 vCPUs, summing to 84 s.", "BoltzTraP2, band interpolation and Boltzmann transport (8 atoms, 5 bands, 685 irreducible k-points): 23 s on 4 vCPUs (Intel Xeon).", "Together these used 24 vCPU-minutes."]}}